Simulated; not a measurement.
{"subject": "a clean grain boundary", "material": "Zr (hcp)", "boundary": "(10-15)[1-210] symmetric tilt boundary", "method": "Plane-wave PAW DFT in our DFT code, at 0 K, without vibrations or spin–orbit coupling. The cell is a periodic bicrystal of 52 atoms, with two equivalent boundaries about 13 Å apart. r²SCAN relaxed its atoms (to 0.01 eV/Å, from a shaken start in place of the program's test for saddles) and its third vector, with the other two held at r²SCAN's bulk lattice. The boundary's energy is the bicrystal's excess over the perfect crystal, on the same k-points in the plane. The work of separation is the energy to part one boundary into two faces in the same repeat, so it has no plastic work and no larger reconstruction. The faces are as the cut leaves them, and may keep part of the boundary. r²SCAN relaxed the faces on a coarser mesh, and their energy is on the bicrystal's. The values in PBEsol and RPBE are single points on r²SCAN's structures, scaled evenly to each method's own bulk volume. The bicrystal's mesh has 78 k-points, a Gaussian smearing of 0.15 eV is extrapolated to none, and the smooth cutoff's middle is 450 eV in r²SCAN, 450 eV in PBEsol and 450 eV in RPBE. The search for lower electronic states was on for these energies.", "search": "Potentials only proposed the structures. 1,497 trials, many with annealing, varied the grains' slide and the boundary's number of atoms, in repeats of up to 2 coincidence cells. Most ran on the learned potential NEP89, and the learned potential PET-MAD ranked the best. The first two searches, which were independent, ended on the same energy. r²SCAN relaxed 5 candidates, and this is the lowest that ended soundly, or the simplest within 0.003 J/m² plus 0.7% of it. The cut is the weakest that the potential found among 30 flat and wavy ones, with the two weakest compared in r²SCAN.", "lab_check": "This sort missed its lab check, of clean boundaries in metals. The median of three of our higher-energy boundaries stood for a polycrystal. The energies were measured hot, and ours are at 0 K. Works of separation are unchecked.", "our_tests": "These are of samples from all our crystals. Of 62 boundaries searched again, about three times as long and from other seeds, 4 fell by 3 to 5% in energy and no other by over 1%. In 30, grains 1.7 times as thick changed the energy by 1.3% on average (at most 6.5%), and the excess volume by 0.03 Å (10% of its mean). Relaxing 13 again, with no symmetry and the program's own tolerances and test for saddles, left 12 within 0.5%, while one grain of the other transformed. On six, VASP's r²SCAN was within 3% of our DFT code's in the work of separation, and in the energy within 4%, or 0.003 J/m² for a twin of 0.02.", "doubts": ["In our r²SCAN single points the ω phase lies about 15 meV an atom below hcp, so an ω-like core would be favoured.", "Some of these results are doubtful; see the notes after them."], "geometry": {"relation": "The upper grain is the lower one turned by 180° about the boundary's normal.", "disorientation_deg": 40, "lower_grain's_directions": {"x": "[1-210]", "y": "[50-5-2]"}, "r²SCAN_lattice_constants_A": [3.245, 3.245, 5.154], "in_series": ["symmetric tilt about [1-210], at 40° (the tilt angle, which is 0° on (0001))"]}, "boundary_energy_J_m2": {"r²SCAN": 0.721, "PBEsol": 0.654, "RPBE": 0.677}, "work_of_separation_J_m2": {"r²SCAN": 2.98, "PBEsol": 3.12, "RPBE": 2.53}, "agreement": "The methods agree on the sign of the boundary's energy, and span 9% of r²SCAN's value. The methods agree on the sign of the work of separation, and span 20% of r²SCAN's value.", "r²SCAN_plain_faces": {"about": "r²SCAN relaxed the perfect crystal's slab, 14 Å thick or more and in its smallest repeat, at the flat cut on this plane that the potential found weakest. Where the grains' planes differ, it's the mean of their two slabs. The work to those faces is the work of that cleaving less the boundary's energy.", "work_of_cleaving_the_perfect_crystal_J_m2": 3.7, "work_of_separation_to_those_faces_J_m2": 2.98}, "r²SCAN_form": {"about": "A bond joins atoms within 3.9 Å. An atom is disturbed if its nearest shells, of twelve or more atoms, lie, as a root mean square, over a tenth of the shortest bond from their places in either grain. A hole's radius is the distance from its middle to the nearest nucleus. Counts are for one boundary.", "excess_volume_A3_per_A2": 0.01, "repeat_in_coincidence_cells": 1, "repeat's_area_A2": 48.6, "the_boundary's_plane_is": "no mirror or glide plane", "disturbed_atoms_per_nm2": 24.7, "net_bonds_missing_per_nm2": -4.1, "bonds_cut_in_separation_per_nm2": 41.2, "shortest_distances_A": {"bicrystal": {"Zr–Zr": 2.76}, "bulk": {"Zr–Zr": 3.19}}, "roomiest_hole's_radius_A": {"bicrystal": 2.28, "bulk": 2.27}}, "r²SCAN_sites": {"about": "The 12 most disturbed of the boundary's unlike sites, and then the bulk's.", "columns": ["element", "height_over_the_boundary_A", "in_each_repeat", "bonds", "shortest_bond_A", "mean_bond_A", "voronoi_volume_A3"], "rows": [["Zr", 0.0, 1, 12, 2.92, 3.22, 22.2], ["Zr", 0.0, 1, 10, 2.76, 3.03, 20.7], ["Zr", 0.0, 1, 14, 3.07, 3.38, 25.1], ["Zr", 0.0, 1, 14, 3.18, 3.39, 25.8], ["Zr", 1.56, 2, 12, 2.85, 3.23, 23.2], ["Zr", 1.38, 2, 13, 2.97, 3.3, 23.6], ["Zr", 2.57, 2, 12, 2.76, 3.26, 23.9], ["Zr", 2.53, 2, 12, 2.92, 3.21, 22.7], ["Zr", 3.12, 2, 12, 2.85, 3.26, 24.2], ["Zr", 3.44, 2, 12, 3.03, 3.23, 23.5], ["Zr", 4.52, 2, 12, 3.08, 3.22, 23.5], ["Zr", 4.32, 2, 12, 3.09, 3.23, 23.9], ["Zr", "bulk", null, 12, 3.19, 3.22, 23.5]]}, "r²SCAN_other_forms": [{"repeat_in_coincidence_cells": 1, "boundary_energy_J_m2": 0.741, "excess_volume_A3_per_A2": -0.01}, {"repeat_in_coincidence_cells": 1, "boundary_energy_J_m2": 0.742, "excess_volume_A3_per_A2": 0.0}], "r²SCAN_structure": {"about": "The relaxed bicrystal, in Cartesian Å. One boundary lies at z = 12.54, and the other at about 0.", "cell": [[3.245, 0.0, 0.0], [1.623, 14.967, 0.0], [0.0, 0.0, 25.176]], "atoms": ["Zr 3.89 12.70 1.33", "Zr 1.77 5.47 1.51", "Zr 0.18 0.45 2.49", "Zr 3.65 8.45 2.52", "Zr 1.76 3.08 3.08", "Zr 2.05 10.98 3.39", "Zr 3.44 5.70 4.28", "Zr 3.45 13.58 4.47", "Zr 1.92 8.39 5.22", "Zr 0.20 1.38 5.30", "Zr 3.54 11.01 6.16", "Zr 1.91 3.96 6.34", "Zr 1.83 13.58 7.19", "Zr 3.54 6.58 7.28", "Zr 1.83 1.39 8.03", "Zr 1.82 9.27 8.22", "Zr 3.67 3.99 9.10", "Zr 3.38 11.89 9.42", "Zr 2.02 6.52 9.98", "Zr 1.80 14.52 10.01", "Zr 3.41 9.49 10.98", "Zr 2.28 2.27 11.17", "Zr 3.26 4.83 12.54", "Zr 3.24 14.68 12.54", "Zr 1.63 11.94 12.54", "Zr 1.64 7.46 12.55", "Zr 0.98 2.27 13.92", "Zr 3.10 9.50 14.10", "Zr 4.69 14.52 15.08", "Zr 1.21 6.52 15.11", "Zr 3.11 11.88 15.67", "Zr 2.81 3.98 15.98", "Zr 1.43 9.27 16.87", "Zr 1.42 1.39 17.06", "Zr 2.94 6.58 17.81", "Zr 4.66 13.58 17.89", "Zr 1.33 3.96 18.75", "Zr 2.95 11.01 18.92", "Zr 3.04 1.38 19.78", "Zr 1.32 8.38 19.86", "Zr 3.04 13.58 20.61", "Zr 3.05 5.70 20.81", "Zr 1.20 10.98 21.69", "Zr 1.49 3.08 22.01", "Zr 2.85 8.44 22.57", "Zr 3.07 0.45 22.60", "Zr 1.46 5.47 23.57", "Zr 2.59 12.70 23.76", "Zr 1.61 10.13 25.13", "Zr 1.63 0.28 25.13", "Zr 3.24 3.03 25.13", "Zr 3.23 7.51 25.13"]}, "notes_on_the_results": {"doubts": ["With all its atoms free, the cleaved cell's thin grains or its second boundary changed, and r²SCAN's work of separation was 2.61 J/m². So the half of it around that boundary was held, which can leave the work a few per cent high.", "On the final mesh the cleaved cell has a force of 0.3 eV/Å left, counting its held atoms.", "The grains are distorted even in their middles (an atom's neighbours lie up to 0.15 Å from their places), so the two boundaries interact. ", "Its other forms may differ from it only in their grains' thickness.", "In r²SCAN the cleaved cell is spin-polarised."]}, "run_times": ["search for the boundary's low forms, on the learned potential NEP89 (in LAMMPS) and the learned potential PET-MAD, 2 runs: 345 to 395 s each on 16 vCPUs (AMD EPYC).", "r²SCAN relaxation of the bulk, in our DFT code (2 atoms): 30 s on 16 vCPUs (AMD EPYC).", "r²SCAN relaxation of one form of the boundary, with single points of it and of the perfect crystal, in our DFT code, 5 runs (52 to 58 atoms): 236 to 1,311 s each on 16 vCPUs (AMD EPYC, AMD EPYC 9R45, Intel Xeon, Intel Xeon 6975P-C).", "r²SCAN single points of the bicrystal and the perfect crystal, in our DFT code (52 atoms): 1,977 s on 16 vCPUs (Intel Xeon).", "search for the weakest cut, on the learned potential PET-MAD, 2 runs (52 atoms): 51 to 62 s each on 16 vCPUs (Intel Xeon).", "r²SCAN relaxation and single point of the cleaved cell, in our DFT code (52 atoms): 8,095 s on 16 vCPUs (AMD EPYC).", "r²SCAN relaxation and single point of the cleaved cell, in our DFT code, 3 runs (30 to 52 atoms): 94 to 358 s each on one H100.", "PBEsol relaxation of the bulk, in our DFT code (2 atoms): 18 s on 16 vCPUs (AMD EPYC).", "PBEsol single points of the bicrystal and the perfect crystal, in our DFT code (52 atoms): 27 s on one H100.", "PBEsol single point of the cleaved cell, in our DFT code (52 atoms): 31 s on one H100.", "RPBE relaxation of the bulk, in our DFT code (2 atoms): 19 s on 16 vCPUs (AMD EPYC).", "RPBE single points of the bicrystal and the perfect crystal, in our DFT code (52 atoms): 33 s on one H100.", "RPBE single point of the cleaved cell, in our DFT code (52 atoms): 42 s on one H100.", "r²SCAN single points of the bicrystal and the perfect crystal, in our DFT code, 2 runs (52 to 58 atoms): 47 to 58 s each on one H100.", "search for the perfect crystal's weakest flat cut, on the learned potential PET-MAD (30 atoms): 21 s on 8 vCPUs (AMD EPYC)."]}